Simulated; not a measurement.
{"formula": "Rb3Cm(PO4)2", "space_group": "P-3m1", "property": "band gap", "method": {"name": "HSE06, without phonons or spin–orbit coupling, but for the values that name the coupling", "program": "dft", "known_error": "We have no test on such magnets, and in our tests on four magnetic dioxides of actinides HSE06 missed the measured gap by 0.3 eV on average."}, "notes": ["Whether the gap is direct is judged in the zone of the magnetic cell, which is twice as large as the crystal's primitive cell and folds its bands.", "That is with the moments along c, and is only an estimate, since a magnet's band edges may be other states in the two methods.", "The remaining notes are on the crystal's structure and ground state.", "Nearly all the compounds of Cm from which the hull is built are copies of like elements' compounds, so a missing competing phase is likelier than usual.", "r²SCAN can choose the wrong magnetic order, or give one to a crystal that really has none."], "caution": "The crystal's structure or ground state is in some doubt; see the notes after the results.", "values": {"band_gap_eV": 6.0, "gap_type": "indirect", "least_direct_gap_eV": 6.17, "band_gap_with_spin_orbit_eV": 5.51}, "structure": {"cell": {"a": 5.801, "c": 8.104}, "sites": [["Rb", "1a", 0, 0, 0], ["Rb", "2d", "1/3", "2/3", 0.2555], ["Cm", "1b", 0, 0, 0.5], ["P", "2d", "1/3", "2/3", 0.7357], ["O", "2d", "1/3", "2/3", 0.9222], ["O", "6i", 0.1883, 0.8117, 0.6681]], "relaxed_in": "r²SCAN", "starting_structure": "a guess, made by putting other elements into another crystal's structure, with its cell estimated from like compounds, by learned potentials and a fit to DFT's volumes"}, "ground_state": {"method": "r²SCAN", "program": "dft", "energy_above_hull_meV_per_atom": 0, "band_gap_eV": 4.2, "band_gap_with_spin_orbit_eV": 3.71, "magnetic_order": "antiferromagnetic", "kind_of_order_is_decided_in_this_method": false}, "notes_on_the_results": {"notes": ["The gap with spin–orbit coupling is HSE06's, less the 0.49 eV that the coupling takes from the gap in r²SCAN on this structure.", "The remaining notes are on the crystal's structure and ground state.", "The magnetic order is undecided, since the lowest states are too close to rank with confidence.", "The gap depends on the order: in r²SCAN and on the same k-points, another state, with a net moment of 7.0 μB per formula unit, has a gap that is 0.06 eV narrower."]}, "run_times": {"this_property": ["HSE06 single point with band energies (28 atoms, 18 k-points, bands at 7 k-points, spin-polarised): 11 min on 16 vCPUs (Intel Xeon)."]}}